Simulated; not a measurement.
{"formula": "CrSbO4", "space_group": "P2_1/c", "property": "a calculation that gave no result", "of": {"calculation": "magnetocrystalline anisotropy", "settings": {"functional": "r2SCAN", "self-consistent": false}}, "method": {"name": "magnetocrystalline anisotropy, for the crystal as relaxed in r²SCAN+U (U = 1 eV on Cr)", "program": "dft"}, "notes": ["The remaining notes are on the crystal's structure and ground state.", "In our tests on oxides, the gap in r²SCAN with a U missed measured ones by 0.5 eV on average, and was about as often too wide as too narrow.", "r²SCAN+U can choose the wrong magnetic order, or give one to a crystal that really has none."], "structure": {"cell": {"a": 5.512, "b": 4.615, "c": 5.563, "beta": 112.89}, "sites": [["Cr", "2a", 0, 0, 0], ["Sb", "2d", 0.5, 0, 0.5], ["O", "4e", 0.158, 0.1936, 0.3487], ["O", "4e", 0.3467, 0.6976, 0.6551]], "relaxed_in": "r²SCAN+U (U = 1 eV on Cr)", "starting_structure": "a calculated one from the Alexandria database"}, "ground_state": {"method": "r²SCAN+U", "program": "dft", "energy_above_hull_meV_per_atom": 0, "magnetic_order": "antiferromagnetic"}, "notes_on_the_results": {"notes": ["The anisotropy is not settled, since the spins' response to spin–orbit coupling comes out unstable. An unstable response may be the method's fault, or the calculated collinear order may be no minimum."]}, "run_times": {"this_calculation": ["r²SCAN single point with force-theorem magnetic anisotropy, stopped by an error, 3 runs (24 atoms, 32 k-points, spin-polarised): 33 to 63 s each on 16 vCPUs (Intel Xeon), summing to 2.5 min."]}}